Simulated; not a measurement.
{"formula": "MoSeS", "space_group": "P-3m1", "property": "refractive index and optical absorption", "method": {"name": "r²SCAN+rVV10 by independent particles, moved to HSE06's gap, without excitons, local fields, phonons or spin–orbit coupling", "program": "dft", "known_error": "In our tests on 54 crystals with direct gaps over 1.2 eV, it missed the refractive index measured below the gap by 3% on average, while Abbe numbers were about a quarter too high, and absorption near the edge was often only half the measured."}, "notes": ["Local fields would lower the index and the absorption most for light polarised perpendicular to its layers. In our tests on four layered semiconductors, that index less the one within the layers was 0.2 to 0.6 too high, so a large birefringence may be half the real one, and a small one many times too small or of the wrong sign.", "The onsets share the error of HSE06's gap. In our tests on 150 semiconductors to which it gave 1 to 4 eV, HSE06 missed the measured gap by 0.3 eV on average, and was up to about 1 eV too narrow in ionic ones."], "caution": "Some of these results are doubtful; see the notes after them.", "structure": {"cell": {"a": 3.238, "c": 12.775}, "sites": [["Mo", "2d", "1/3", "2/3", 0.2401], ["Se", "2d", "1/3", "2/3", 0.6276], ["S", "2d", "1/3", "2/3", 0.8791]], "relaxed_in": "r²SCAN+rVV10", "starting_structure": "a calculated one from the Open Quantum Materials Database"}, "values": {"refractive_index_at_long_wavelengths": 3.52, "electronic_permittivity": 12.5, "refractive_index_at_589_nm": 4.52, "refractive_index_at_589_nm_by_polarisation": {"across c": 5.12, "along c": 3.31}, "birefringence_at_long_wavelengths": 0.775, "birefringence_at_589_nm": 1.815, "abbe_number": null, "onset_of_direct_absorption_at_1_per_μm_eV": 1.96, "onset_above_band_gap_eV": 0.7, "onset_of_direct_absorption_at_10_per_μm_eV": 2.11, "direct_absorption_at_589_nm_per_μm": 9.9, "efficiency_of_an_ideal_solar_cell_0.5_μm_thick_by_direct_absorption_percent": 13.4}, "ground_state": {"method": "r²SCAN+rVV10", "program": "dft", "energy_above_hull_meV_per_atom": 10, "magnetic_order": "none"}, "notes_on_the_results": {"notes": ["Every transition is moved up by 0.34 eV, which makes the least direct gap 1.96 eV, as in HSE06. The band gap in HSE06 is 1.26 eV, and without phonons nothing is absorbed between the two.", "The transition across r²SCAN+rVV10's least direct gap, at K, is allowed: its Kane energy 2|p|²/m is 2.36 eV, as a mean over polarisations (3.5 across c and 0.00 along c). That is summed over the 2 transitions within about 0.03 eV of the lowest.", "Some polarisation reaches 1 per μm at 1.96 eV, and at 2.46 eV all of them do, a spread of 0.50 eV. By axis, it is first reached at 1.96 eV across c and 2.46 eV along c.", "Up to 9 eV, the mean ε₂, smoothed, has peaks of 19 at 3.2 eV, 14 at 4.7 eV and 14 at 5.7 eV.", "Light of 589 nm lies above the direct gap, so the index there is the real part of a complex one, which we haven't tested and which can change fast with the wavelength. The mean index rises by 0.5495 from 656 to 486 nm, for an Abbe number of 6.4, which doesn't count, since the crystal absorbs at or near those wavelengths.", "The mean indices, the absorption, its onsets and the efficiency are from n and k averaged over the three principal polarisations, whose permittivities are the eigenvalues of the complex tensor. The electronic permittivity is the mean of those eigenvalues in the static limit, and so needn't be the mean index squared. At 589 nm the three polarisations have indices of 3.31, 5.12 and 5.12, and coefficients 4πk/λ of 0.03, 15 and 15 per μm. Where the polarisations differ much, a real film or powder can be far from their mean, depending on its grains' size and orientation.", "Sunlight (AM1.5G) offers 37.0 mA/cm² above the band gap of 1.26 eV, of which a film 500 nm thick on a mirror, with no reflection at its front, absorbs 15.4 by direct transitions. With only the radiative loss of a perfect absorber with that gap, a film's efficiency would be 13.4%. With so indirect a gap a real film also absorbs with a phonon's help, as silicon does, and could be far more efficient.", "The remaining notes are on the crystal's structure and ground state.", "At its size, the gap in r²SCAN+rVV10 is typically 20 to 40% too narrow, by our tests, and can be under half the real one."]}, "run_times": {"this_property": ["HSE06 single point with band energies (6 atoms, 225 k-points, bands at 3 k-points): 24 s on 16 vCPUs (AMD EPYC).", "HSE06 single point (6 atoms, 225 k-points): 28 s on 16 vCPUs (AMD EPYC).", "r²SCAN+rVV10 single point with independent-particle optics, 2 runs (6 atoms, 288 k-points): 11 s (1 k-point for the optics, 21 empty bands) and 2.5 min (34 empty bands) on 4 vCPUs (AMD EPYC).", "Together these used 24 vCPU-minutes."]}}